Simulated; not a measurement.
{"formula": "Sr2NiPt3Ge4", "space_group": "P-4m2", "property": "electric field gradients and quadrupole couplings", "method": {"name": "r²SCAN", "program": "our DFT code", "known_error": "These runs use's own PAW data, which differ from the ground state's."}, "notes": ["The gradients are for atoms at rest. Vzz is the tensor's principal value of largest size. A coupling is the size of eQVzz/h, for the isotope's tabulated quadrupole moment Q (Stone, IAEA, INDC(NDS)-0833, 2021). A site's number counts its element's sites in the structure's order.", "Spin–orbit coupling is left out, which can move the gradients at and beside Pt. In our tests it moved some heavy elements' by next to nothing, and Bi's in Bi₂Se₃ by over half."], "caution": "Some of these results are doubtful; see the notes after them.", "values": {"sites": {"Sr": {"Vzz_1e21_V_per_m2": 1.7, "asymmetry": 0.41, "isotope": "87Sr", "quadrupole_coupling_size_MHz": 12.6, "highest_NQR_line_MHz": 2.06}, "Ni": {"Vzz_1e21_V_per_m2": 0.4, "asymmetry": 0.0, "isotope": "61Ni", "quadrupole_coupling_size_MHz": 1.58, "highest_NQR_line_MHz": 0.792}, "Pt1": {"Vzz_1e21_V_per_m2": 13.2, "asymmetry": 0.0, "Vzz_axis": "along c"}, "Pt2": {"Vzz_1e21_V_per_m2": -3.12, "asymmetry": 0.21, "Vzz_axis": "along c (towards a neighbouring Ge)"}, "Ge1": {"Vzz_1e21_V_per_m2": -8.04, "asymmetry": 0.0, "isotope": "73Ge", "quadrupole_coupling_size_MHz": 38.1, "highest_NQR_line_MHz": 6.35}, "Ge2": {"Vzz_1e21_V_per_m2": -8.32, "asymmetry": 0.0, "isotope": "73Ge", "quadrupole_coupling_size_MHz": 39.5, "highest_NQR_line_MHz": 6.58}, "Ge3": {"Vzz_1e21_V_per_m2": null}}}, "structure": {"cell": {"a": 4.37, "c": 10.062}, "sites": [["Sr", "2g", 0, 0.5, 0.2494], ["Ni", "1a", 0, 0, 0], ["Pt", "1b", 0.5, 0.5, 0], ["Pt", "2g", 0, 0.5, 0.6262], ["Ge", "1c", 0.5, 0.5, 0.5], ["Ge", "1d", 0, 0, 0.5], ["Ge", "2g", 0, 0.5, 0.8812]], "relaxed_in": "r²SCAN", "starting_structure": "a calculated one from the Alexandria database"}, "ground_state": {"method": "r²SCAN", "program": "our DFT code", "energy_above_hull_meV_per_atom": 22, "magnetic_order": "none"}, "notes_on_the_results": {"notes": ["In 10²¹ V/m², Vzz comes out as −0.23 (asymmetry 0.81) at Ge3. That isn't given as a value, since it changes much with the k-points.", "At Pt2, a coarser mesh of k-points changes the gradient by 14%.", "By Löwdin's projections in our DFT code, Pt1's d orbitals hold 9.01 electrons, and dxy + dx²−y² − (dxz + dyz)/2 − dz² is −0.09, with z along the axis of Vzz; Pt2's d orbitals hold 8.97 electrons, and dxy + dx²−y² − (dxz + dyz)/2 − dz² is −0.08, with z along the axis of Vzz. These counts move charge from anions to cations, so they compare only between sites with like neighbours, and to about 0.03 electron. A positive imbalance makes Vzz more positive, but uneven p orbitals, which aren't counted, often outweigh it.", "The gradient at Pt1 and Pt2 is what is left of large parts that cancel.", "The gradient at Ni is less sure than the known error says. In our repeats of gradients over 0.3 × 10²¹ V/m² that passed our other checks, our DFT code's and VASP's sizes differed by over a quarter at 17 of 48 sites of Ni, against 4% of the sites of most other elements.", "At Sr, Ni, Ge1 and Ge2, a coarser mesh of k-points may change the gradient by up to a quarter, or by 0.04 × 10²¹ V/m² where it is small.", "We haven't compared a gradient at Pt1 and Pt2 with measurement, so the known error doesn't cover it.", "Where the asymmetry is near 1, Vzz's sign and axis say little."]}, "run_times": {"this_property": ["Our DFT code, r²SCAN single point with electric field gradients (10 atoms, 2,028 k-points): 72 s on 4 vCPUs (Intel Xeon).", "Our DFT code, r²SCAN single point with electric field gradients on a coarser k-mesh as a check (10 atoms, 968 k-points): 94 s on 4 vCPUs (Intel Xeon).", "Our DFT code, r²SCAN single point (10 atoms, 486 k-points): 63 s on 4 vCPUs (AMD EPYC).", "Together these used 15 vCPU-minutes."]}}